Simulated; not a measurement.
{"formula": "MgSnBi2", "space_group": "I-42d", "property": "Bader charges", "method": {"name": "r²SCAN+rVV10, with Bader's analysis of the density", "program": "our DFT code", "known_error": "In our tests on over 100 crystals, our DFT code's and VASP's mean charges of an element differed by 0.01 e in the median, and by about 0.3 e at most, in perchlorates, where our DFT code's match a calculation with all the electrons."}, "notes": ["A Bader charge is not an oxidation state: in a salt it's usually smaller, and in an alloy it also counts how the atoms share the space.", "Our own script averages the atoms' charges, and gives any maximum of the density on a bond between two like atoms of a non-metal or metalloid to those atoms.", "Electrons between the atoms, as in an electride, count as an atom's unless the density has a maximum there.", "The values leave out spin–orbit coupling."], "caution": "The crystal's structure or ground state is in some doubt; see the notes after the results.", "structure": {"cell": {"a": 6.699, "c": 13.232}, "sites": [["Mg", "4a", 0, 0, 0], ["Sn", "4b", 0, 0, 0.5], ["Bi", "8d", 0.2453, 0.25, 0.125]], "relaxed_in": "r²SCAN+rVV10", "starting_structure": "a calculated one from the Alexandria database"}, "values": {"mean_charges_e": {"Mg": 1.48, "Sn": 0.3, "Bi": -0.89}, "mean_basin_volumes_Å3": {"Mg": 9.2, "Sn": 33.4, "Bi": 52.9}}, "ground_state": {"method": "r²SCAN+rVV10", "program": "our DFT code", "energy_above_hull_meV_per_atom": 99, "magnetic_order": "none"}, "notes_on_the_results": {"notes": ["The remaining notes are on the crystal's structure and ground state.", "The ground state's bands, in r²SCAN+rVV10, touch or overlap only slightly, and that functional can close a real gap.", "Spin–orbit coupling takes the ground state's density of states at the Fermi level from 0.00 to 0.03 per eV per atom."]}, "run_times": {"this_property": ["Our DFT code, r²SCAN+rVV10 single point with Bader charges (8 atoms, 288 k-points): 45 s on 4 vCPUs (AMD EPYC)."]}}